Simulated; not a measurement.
{"formula": "K2Cd(CO3)2", "space_group": "R-3m", "property": "electric field gradients and quadrupole couplings", "method": {"name": "r²SCAN", "program": "dft", "known_error": "In our tests on 74 crystals, 83 quadrupole couplings of various elements lay typically 10% from the measured ones, and within 25% four times in five, though small ones can be far off."}, "notes": ["The gradients are for atoms at rest. Vzz is the tensor's principal value of largest size. A coupling is the size of eQVzz/h, for the isotope's tabulated quadrupole moment Q (Stone, IAEA, INDC(NDS)-0833, 2021).", "The remaining notes are on the crystal's structure and ground state.", "The gap in r²SCAN is typically 20 to 30% too narrow, by our tests."], "caution": "Some of these results are doubtful; see the notes after them.", "values": {"sites": {"K": {"Vzz_1e21_V_per_m2": 2.23, "asymmetry": 0.0, "Vzz_axis": "along c", "isotope": "39K", "quadrupole_coupling_size_MHz": 3.25, "highest_NQR_line_MHz": 1.63}, "Cd": {"Vzz_1e21_V_per_m2": 0.69, "asymmetry": 0.0}, "C": {"Vzz_1e21_V_per_m2": 3.01, "asymmetry": 0.0}, "O": {"Vzz_1e21_V_per_m2": -13.6, "asymmetry": 0.91, "isotope": "17O", "quadrupole_coupling_size_MHz": 8.41, "highest_NQR_line_MHz": 2.26}}}, "structure": {"cell": {"a": 5.312, "c": 17.951}, "sites": [["K", "6c", 0, 0, 0.2083], ["Cd", "3a", 0, 0, 0], ["C", "6c", 0, 0, 0.4114], ["O", "18h", 0.1401, 0.8599, 0.587]], "relaxed_in": "r²SCAN", "starting_structure": "a calculated one, made by putting other elements into a structure from the Materials Project or the Crystallography Open Database and relaxing it with the learned potential PET-OMat"}, "ground_state": {"method": "r²SCAN", "program": "dft", "energy_above_hull_meV_per_atom": 0, "magnetic_order": "none"}, "notes_on_the_results": {"notes": ["Where the asymmetry is near 1, Vzz's sign and axis say little."]}, "run_times": {"this_property": ["r²SCAN single point with electric field gradients (11 atoms, 245 k-points): 5 s on 4 vCPUs (AMD EPYC)."]}}